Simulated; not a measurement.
{"formula": "NaTlCa2O4", "space_group": "Imma", "property": "spin–orbit splittings at the band edges", "method": {"name": "r²SCAN with spin–orbit coupling", "program": "dft", "known_error": "In our tests on 11 semiconductors with no atom heavier than tellurium, r²SCAN's split-off energies were typically 5% under the measured ones (in Carrier and Wei, arXiv:cond-mat/0403409), while its gaps are usually too narrow, and its spin splittings have had only one test against measurement (Sakano et al., arXiv:1205.3005)."}, "notes": ["The bands, and so the gap, were made self-consistent with spin–orbit coupling, with no atom moved.", "The crystal has an inversion, which with time reversal keeps every level twofold, so no band's spins are split.", "Coordinates of k are in the reciprocal axes of the conventional cell.", "The remaining notes are on the crystal's structure and ground state.", "The gap in r²SCAN is typically 20 to 30% too narrow, by our tests."], "structure": {"cell": {"a": 6.82, "b": 6.846, "c": 9.246}, "sites": [["Na", "4c", 0.25, 0.25, 0.25], ["Tl", "4a", 0, 0, 0], ["Ca", "4b", 0, 0, 0.5], ["Ca", "4d", 0.25, 0.25, 0.75], ["O", "8h", 0, 0.0127, 0.7611], ["O", "8i", 0.2426, 0.25, 0.5012]], "relaxed_in": "r²SCAN", "starting_structure": "a calculated one from the Alexandria database"}, "values": {"r²SCAN_gap_without_the_coupling_eV": 1.78, "r²SCAN_gap_with_the_coupling_eV": 1.77, "valence_top_at": "zone-boundary point k = (0.5, 0, 0.5)", "conduction_bottom_at": "Γ", "valence_spin_splitting_meV": 0, "valence_spin_splitting_coefficient_α_eV_Å": 0, "conduction_spin_splitting_meV": 0, "conduction_spin_splitting_coefficient_α_eV_Å": 0}, "ground_state": {"method": "r²SCAN", "program": "dft", "energy_above_hull_meV_per_atom": 28, "magnetic_order": "none"}, "notes_on_the_results": {"notes": ["Without the coupling, neither edge is a threefold level that lies clear of the other bands, so no split-off energy is given."]}, "run_times": {"this_property": ["r²SCAN+SOC single point with band energies (16 atoms, 48 k-points, with a search for the band edges over many further k-points): 18 s on 16 vCPUs (Intel Xeon)."]}}